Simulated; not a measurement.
{"film": "amorphous InGaZnO₄ (cooled at 270 K/ps)", "defect": "one added H", "method": "Plane-wave PAW DFT in VASP 6.6.1, with the potentials In_d, Ga_d_GW, Zn, O and H, at 450 eV, in a periodic amorphous cell of about 72 metal atoms, made self-consistent at the one k-point (¼, ¼, ¼). Each run begins with a rough one in PBEsol, which in a charged cell gives a BRMIX warning, as it starts from neutral atoms. Every run is a single point at a structure that r²SCAN relaxed in our DFT code, in a cell that a learned potential had quenched. A defect's structure is a minimum from a search about one site. It needn't be the lowest there, nor its charge the stable one. The cell has one defect for about 100 O, and a uniform background cancels any charge. Its O are matched to the perfect film's by the least movement, which also names any vacant site, and a distance from the defect is from the nearest of that site and its H. r²SCAN and LAK are meta-GGAs, and HSE06 is a screened hybrid. A quadrupole coupling, as NMR sees it, is C_Q = eQV_zz/h, where V_zz is the largest principal value in size of the electric field gradient at the nucleus, with the atoms at rest and no spin. η is that tensor's asymmetry, from 0 to 1, and near 1 the sign of C_Q means little. Q is 2.85783 for ²H, −25.58 for ¹⁷O, 772 for ¹¹⁵In, 107 for ⁷¹Ga and 122 for ⁶⁷Zn, in mb (Pyykkö, Mol. Phys. 116, 1328, 2018), the last good to 8%. The cores are frozen, so their polarisation is left out. The atoms described are any H, any hydroxyl's O, the nearest metal to any H on metal and, where electrons are trapped, the nearby metal or pair of metals whose spheres gain most s electrons in r²SCAN. Beside an H, those must also match the metals that hold the electrons in our DFT code. If that leaves no O or no metal, the most changed one is added, which is that within 4 Å whose 1s level the defect moves most, up or down. In, Ga and Zn count as bonded to O within 2.65, 2.35 and 2.5 Å, and to H within 2.45, 2.2 and 2.25, and H to O within 1.3.", "film's_making": "The film is modelled by 8 cubic, periodic and stoichiometric cells of 168 atoms, with no surface and no hydrogen of their own. A learned potential cooled each from a melt, at 270 K/ps from 1,900 to 700 K, at no pressure. r²SCAN relaxed the cells to zero pressure, though a cube keeps a shear stress of about 1 GPa, and aged them: it put a vacancy (neutral, and +2) or a proton at each O, or a hydride beside each metal atom, relaxed, undid that and relaxed again, and kept any form that was over 0.04 eV lower with no O–O or metal–metal bond. A wider search can still find lower ones. A sputtered or ALD film isn't made so, and its structure may differ.", "known_errors": "Against PySCF's r²SCAN with all electrons in 11 small molecules, the gradients at In, Ga and Zn were on average 10 to 12% too small with the usual potentials, and 2 to 4% with semicore ones, which free the next s and p shells. With either they were about 4% too small at O, and 3% too large at H. In four cells of amorphous InGaZnO₄, semicore potentials raised In's by 10%, Ga's by 9% and Zn's by 4%. No value here is corrected for that. In five defects' cells with the usual potentials, a cutoff of 600 eV or four k-points moved an element's in r²SCAN by under 1% on average. No larger cell was tried, and no second code has repeated a film.", "lab_check": "Against seven measured couplings of Zn, Ga and O in crystalline oxides and hydroxides, r²SCAN's median miss was 20%, which misses our bar of 15%, LAK's 20% and HSE06's 18%. r²SCAN's were 20 to 26% too small at three Ga, 43% at the one Zn, and up to 17% too large at three O. With semicore potentials, which we tried afterwards, its median miss was 18%. We found none at In or H, or in a film.", "series": "Quadrupole couplings: added H atoms in amorphous InGaZnO₄ (cooled at 270 K/ps)", "cell": {"name": "cell 8, site 107", "atoms_with_no_defect": "In24 Ga24 Zn24 O96", "side_Å": 12.96, "film's_density_g/cm³": 5.75}, "charge": "+1", "hydrogen_is": "a hydroxyl", "atoms_within_4_Å_of_the_defect_or_described_below,_by_their_numbers_in_this_cell,_xyz_in_Å": "H 168: 0.00 0.00 0.00; O 102: 0.11 -0.97 -0.10; O 107: 0.24 1.57 0.65; Ga 36: 1.79 -1.23 -0.83; O 90: -1.79 -0.46 1.66; Zn 69: -2.05 1.28 0.75; Zn 60: 0.06 0.71 2.47; Ga 34: -1.07 -2.16 0.99; O 127: 2.00 0.44 -1.65; Zn 56: 2.02 1.88 -0.30; Ga 24: 1.04 1.01 -3.12; O 128: 0.21 -3.45 0.35; O 141: -0.48 2.03 -2.78; O 153: -1.34 2.24 2.41; Ga 46: -0.12 3.27 1.41; O 106: 3.16 -1.62 0.32; O 77: -2.45 -0.74 -2.52; O 134: -2.49 -2.78 -0.11; O 88: 0.60 -0.69 3.62; O 116: -3.45 1.38 -0.48; O 146: 3.26 1.59 1.09; Zn 51: -0.42 3.47 -1.55; O 166: 1.99 -2.41 -2.26; O 119: 0.32 -0.59 -3.88", "about_this_form": ["The film doesn't go back once this defect is undone, so its changes include a lasting rearrangement."], "nuclei": [{"nucleus": "²H of atom 168", "is": "a hydroxyl's H", "neighbours_(and_how_many_O_each_metal_has)": "nearest O at 0.982 and 1.71 Å; its O has Ga at 1.85 Å (4 O), Ga at 1.99 Å (5 O)", "C_Q_MHz": {"r²SCAN": 0.233, "LAK": 0.231, "HSE06": 0.234}, "η": {"r²SCAN": 0.12, "LAK": 0.13, "HSE06": 0.12}}, {"nucleus": "¹⁷O of atom 102", "is": "a hydroxyl's O", "neighbours_(and_how_many_O_each_metal_has)": "Ga at 1.85 Å (4 O), Ga at 1.99 Å (5 O); H at 0.982 Å", "from_the_defect_Å": 0.98, "in_the_perfect_film": "Ga at 1.82 Å (4 O), Ga at 1.94 Å (5 O), Zn at 1.99 Å (4 O)", "moved_from_there_Å": 0.42, "in_the_perfect_film_in_r²SCAN": {"C_Q_MHz": 4.6, "η": 0.85}, "C_Q_MHz": {"r²SCAN": 6.32, "LAK": 6.04, "HSE06": 6.54}, "η": {"r²SCAN": 0.54, "LAK": 0.65, "HSE06": 0.51}}, {"nucleus": "⁶⁷Zn of atom 69", "is": "the most changed metal within 4 Å", "neighbours": "O at 1.87, 1.98, 2.04 and 2.31 Å; nearest metal Zn at 2.77 Å", "from_the_defect_Å": 2.53, "in_the_perfect_film": "O at 1.96, 1.99, 2.08 and 2.10 Å; nearest metal Zn at 2.83 Å", "moved_from_there_Å": 1.32, "in_the_perfect_film_in_r²SCAN": {"C_Q_MHz": -22.0, "η": 0.32}, "C_Q_MHz": {"r²SCAN": 32.0, "LAK": 32.4, "HSE06": 32.5}, "η": {"r²SCAN": 0.84, "LAK": 0.82, "HSE06": 0.89}}], "other_atoms_within_4_Å": {"columns": "the atom (and its neighbours), its distance from the defect in Å, C_Q in MHz in the perfect film in r²SCAN, the same here in r²SCAN, LAK and HSE06, and η here in r²SCAN", "rows": ["O 107 (GaZn3) 1.71 -1.54 -1.57 -1.49 -1.66 0.39", "Ga 36 (4 O) 2.32 -17.5 12.9 12.8 13.0 0.80", "O 90 (Ga2Zn2) 2.48 -2.94 3.82 3.57 3.99 0.67", "Zn 60 (5 O, was 4 O) 2.57 -23.6 -30.6 -31.0 -31.9 0.24", "Ga 34 (5 O) 2.60 16.0 13.2 13.2 13.6 0.44", "O 127 (Ga2Zn) 2.63 4.35 4.74 4.39 4.91 0.77", "Zn 56 (4 O) 2.78 -16.2 18.0 18.4 18.5 0.93", "Ga 24 (4 O) 3.44 -10.5 10.5 10.5 10.8 0.86", "O 128 (InGaZn) 3.47 3.94 4.34 4.11 4.50 0.52", "O 141 (GaZn2) 3.47 4.22 4.30 4.07 4.41 0.68", "O 153 (InGaZn2, was InGaZn) 3.56 4.84 1.25 1.12 1.36 0.48", "Ga 46 (4 O) 3.56 17.6 19.4 19.4 20.1 0.58", "O 106 (InGa2) 3.56 5.62 5.73 5.26 5.98 0.52", "O 77 (InGaZn) 3.59 4.32 5.00 4.63 5.20 0.53", "O 134 (InGa2Zn) 3.73 3.43 3.65 3.38 3.83 0.56", "O 88 (In2GaZn) 3.73 2.82 2.97 2.82 3.06 0.56", "O 116 (In2Zn) 3.75 5.88 5.85 5.32 6.12 0.38", "O 146 (In2Zn) 3.78 4.34 3.71 3.36 3.95 0.29", "Zn 51 (4 O) 3.82 20.7 -23.1 -23.3 -24.2 0.98", "O 166 (Ga2Zn2) 3.85 -2.09 -1.97 -1.88 -2.09 0.10", "O 119 (GaZn3) 3.94 -2.91 -2.91 -2.76 -3.06 0.88"]}, "run_times": ["r²SCAN ground state, with core levels and field gradients, in VASP, 2 runs (168 to 169 atoms): 741 to 765 s each on 16 vCPUs (AMD EPYC, Intel Xeon).", "LAK ground state, with core levels and field gradients, in VASP (169 atoms): 854 s on 16 vCPUs (AMD EPYC).", "HSE06 ground state, with core levels and field gradients, in VASP (169 atoms): 4,531 s on 16 vCPUs (AMD EPYC)."]}